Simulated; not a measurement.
{"formula": "Mg2Pd3Ga2", "space_group": "C2/m", "property": "orbital make-up of the electronic states", "method": {"name": "r²SCAN, with Löwdin's projections of the states", "program": "our DFT code", "known_error": "In our tests on 61 crystals, our DFT code and VASP agreed within 0.05 eV on a centre and 1 point on a share nine times in ten, but another choice of orbitals often changes a share by 10 to 60% of itself, and typically moves a centre by 0.1 eV, or by 0.3 for an early metal's d and 0.7 for a metal's p."}, "notes": ["Our DFT code projects the states on free atoms' orbitals, made orthogonal by Löwdin's method, and our own script averages over energy, so counts and shares are approximate.", "A shell's centre is the mean energy of the middle 80% of its filled states, over all its element's atoms, and its marks are the means around their 10% and 90% points. Its count includes its share of the bonds, so a formally empty shell has one too.", "Energies are from the Fermi level, and states are counted down to −12 eV, or −17 for Ga 4s and Ga 4p. A shell may have gaps between its marks, so its centre is a mean and needn't be a level. Weight in a distant band can pull a mark far out, and the centre too.", "Densities of states are of both spins, and are converged to about 5%, except beside narrow peaks and in dips. Those at the Fermi level are averaged over about 0.1 eV, so beside a steep edge they take in its tail.", "The rest of the states lies in shells that aren't named, such as most elements' outer s, or in no orbital, as between the atoms. Most metals' empty p shells aren't projected on, so their neighbours' counts and shares take in part of that weight."], "values": {"filled_shells": {"Pd 4d": {"electrons_per_atom": 9.5, "centre_eV": -3.47, "lower_mark_eV": -4.8, "upper_mark_eV": -2.2}, "Ga 4s": {"electrons_per_atom": 1.2, "centre_eV": -6.62, "lower_mark_eV": -8.8, "upper_mark_eV": -1.9}, "Ga 4p": {"electrons_per_atom": 2.3, "centre_eV": -3.11, "lower_mark_eV": -6.6, "upper_mark_eV": -0.5}}, "states_at_the_fermi_level_per_eV_per_atom": 0.27, "mean_states_per_eV_per_atom_in_ranges_from_the_fermi_level": {"−1.5 to 0 eV": 0.37, "−0.3 to 0 eV": 0.31, "0 to 0.3 eV": 0.25, "0 to 1.5 eV": 0.26}, "shares_at_the_fermi_level_percent": {"Ga 4p": 43, "Pd 4d": 22, "Ga 4s": 6, "the rest": 29}, "states_at_the_fermi_level_per_eV_per_atom_of_its_element": {"Pd 4d": 0.14, "Ga 4s": 0.057, "Ga 4p": 0.4}}, "structure": {"cell": {"a": 7.632, "b": 4.398, "c": 7.28, "beta": 110.15}, "sites": [["Mg", "4i", 0.3813, 0, 0.146], ["Pd", "2a", 0, 0, 0], ["Pd", "4i", 0.2492, 0, 0.7433], ["Ga", "4i", 0.1245, 0, 0.3789]], "relaxed_in": "r²SCAN", "starting_structure": "a calculated one from the Alexandria database"}, "ground_state": {"method": "r²SCAN", "program": "our DFT code", "energy_above_hull_meV_per_atom": 21, "magnetic_order": "none"}, "notes_on_the_results": {"notes": ["Within 1.5 eV of the Fermi level the density of states, per eV and atom and averaged over about 0.1 eV, is highest (0.44) at −1.05 eV. Within 1.5 eV of the Fermi level it is lowest (0.24) at +0.90 eV.", "The remaining notes are on the crystal's structure and ground state.", "The crystal's structure is within 0.1 Å of space group R-3m."]}, "run_times": {"this_property": ["Our DFT code, r²SCAN single point with density of states (7 atoms, 500 k-points, 3,240-point k-mesh for the density of states): 26 s on 16 vCPUs (AMD EPYC)."]}}